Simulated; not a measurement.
{"formula": "CaZn(AsO4)(OH)", "space_group": "P2_12_12_1", "property": "second-order optical susceptibility", "method": {"name": "r²SCAN perturbation theory to third order, for the electrons at low frequency with the ions held", "program": "The DFT code, with our own scripts for the figures over directions", "known_error": "In our tests on 17 crystals with gaps over 1.5 eV in r²SCAN, a main entry was typically 15% from the one measured with infrared light and at worst 3 times it, in NaNO₂, and small entries were far rougher."}, "notes": ["The response has local fields but no excitons, and keeps r²SCAN's own gap, which is about 3.5 eV on its k-mesh, though a mesh can miss the band edges.", "d is half of χ⁽²⁾, in Voigt's notation with x, y and z along a, b and c. Symmetry, and Kleinman's at low frequency, gives the entries that aren't listed, and all change sign in the inverted crystal.", "A powder's d is Kurtz and Perry's root mean square over orientations, which ignores phase matching. The largest d is a size, without its sign.", "Miller's ratio is the powder's d over the cube of the mean linear susceptibility.", "The groups that contain hydrogen are held in one orientation here. In a real crystal such groups often turn or are disordered, which can average their share of the effect away.", "r²SCAN can make the gap of an oxide of Zn far too narrow and the electrons' response too large, as in our tests it made ZnO's d₃₃ three times what Zu et al. (arXiv:2304.14532) measured.", "The remaining notes are on the crystal's structure and ground state.", "The gap in r²SCAN is typically 20 to 30% too narrow, by our tests."], "structure": {"cell": {"a": 5.921, "b": 7.495, "c": 9.03}, "sites": [["Ca", "4a", 0.0239, 0.1308, 0.1718], ["Zn", "4a", 0.2423, 0.2643, 0.5062], ["H", "4a", 0.0215, -0.0061, 0.4796], ["As", "4a", 0.0172, 0.6239, 0.6766], ["O", "4a", 0.0082, 0.1078, 0.4271], ["O", "4a", 0.0108, 0.948, 0.9425], ["O", "4a", 0.0915, 0.7929, 0.5622], ["O", "4a", 0.2309, 0.1519, 0.7324], ["O", "4a", 0.2433, 0.6035, 0.791]], "relaxed_in": "r²SCAN", "starting_structure": "a measured one from the Crystallography Open Database"}, "values": {"powder_d_pm_per_V": 0.29, "largest_d_with_pump_and_harmonic_polarised_alike_pm_per_V": 0.4, "light_polarised_for_that_d": "at θ = 55° from z and φ = 45° from x", "d_pm_per_V": {"d14": -0.35}, "refractive_indices_for_light_polarised": {"along a": 1.796, "along b": 1.79, "along c": 1.82}, "miller_ratio_pm_per_V": 0.026}, "measured": ["Measured: refractive index 1.763 (austinite, at 589 nm, middle principal value).", "Measured: refractive index 1.783 (austinite, at 589 nm, greatest principal value).", "Measured: refractive index 1.759 (austinite, at 589 nm, least principal value)."], "ground_state": {"method": "r²SCAN", "program": "dft", "energy_above_hull_meV_per_atom": 0, "magnetic_order": "none"}, "run_times": {"this_property": ["r²SCAN DFPT Raman tensors and χ⁽²⁾ with their ground state (36 atoms, 18 k-points, 60-point k-mesh for the density and further k-points of its own for the field's response): 4.6 min on 16 vCPUs (Intel Xeon)."]}}